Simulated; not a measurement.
{"material": "amorphous SiO₂/largely crystalline HfO₂ with an oxide layer of 50% Po and 50% Th", "family": "dipole layers between amorphous silica and largely crystalline hafnia", "design": {"dopant": "Th", "codopant": "Po", "share": 50}, "added_cations_1e14_per_cm2": {"Po": 3.63, "Th": 3.63}, "method": "Learned potentials made this structure. NEP89 quenched the two films, and PET-MAD relaxed them, and then, with every mass set to 25 u, melted the middle of the stack at 5000 K, held it at 3200 K for 4.5 ps, cooled it to 1400 K in 9 ps and then to 100 K, and relaxed it. r²SCAN at 500 eV (PAW, Γ point, dipole correction) then relaxed it for up to 12 steps, towards 0.12 eV/Å. Atoms tagged 0 stayed where the potentials put them, and those tagged 2 moved as one body. The undoped stacks' and crystalline oxides' values were calculated beforehand in the DFT code, with the same PAW files. A threshold shift is the vacuum step of a blank, which is the same stack with a layer of HfO₂, less this stack's.", "check_against_measurements": "This method missed its check: for six elements, differences between mean shifts were 0.32 V off, where 0.25 was allowed and predicting no change gives 0.44. That supports a large change's direction, and not its size. The other quantities are unchecked. No measured shift was compared for Po. No measured shift was compared for Th.", "limits": "There is no silicon channel, gate metal or fixed charge, and the layer was put at the interface by hand. The potentials have no explicit long-range electrostatics. PET-MAD's energies favour large dipoles more than r²SCAN's do, so it probably exaggerates differences between layers. The slab's free faces can set its gap. The melt's height is fixed by an assumed volume for each oxide, which the added thickness mostly repeats.", "note": "This is one small glass. Its step scatters from glass to glass by 0.6 to 1.2 V, depending on the layer, so only the mean of many is a prediction. A state's shares are as the DFT code divides it among the atoms, and another division would give other shares.", "zero_of_the_shifts": "The blank only adds HfO₂ to HfO₂, which should shift nothing, yet its vacuum step lies 0.26 ± 0.05 V from that of the stack with no layer, for an unknown cause. So the zero of these shifts is unsure by about that much, and those from the blank were mostly more negative than the measured ones.", "threshold_shift_of_all_cells_V": {"mean": -0.834, "standard_error": 0.07, "cells": 127, "mean_from_the_stack_with_no_layer": -0.569}, "r2SCAN": {"vacuum_step_hafnia_less_silica_eV": -1.387, "slab_gap_eV": 3.607, "highest_filled_state_shares": {"O": 0.87, "Si": 0.0, "Hf": 0.03, "Po": 0.08, "Th": 0.01}, "lowest_empty_state_shares": {"O": 0.46, "Si": 0.03, "Hf": 0.01, "Po": 0.48, "Th": 0.02}, "threshold_shift_V": 0.619, "largest_force_left_eV_per_angstrom": 0.301, "dopants": {"Po": {"effective_coordination_number": 4.02, "oxygen_bond_angstrom": 2.124, "share_of_its_oxygens_on_Si": 0.32, "share_of_its_oxygens_on_Hf": 0.63}, "Th": {"effective_coordination_number": 5.88, "oxygen_bond_angstrom": 2.342, "share_of_its_oxygens_on_Si": 0.23, "share_of_its_oxygens_on_Hf": 0.65}}, "Si_O_Si_bridges": 43, "oxygens_on_one_Si": 10, "O_O_bonds": 0}, "structure_from_the_learned_potentials": {"cell_angstrom": [10.5, 10.5, 30.0], "elements": "O Si Si O O Si Si O O Si O O O O O O Si Si O O O O O Si O O O O O Si O O Si Si Si O O O O O Si O Si O O Si O Si O O O O O O Si Si Si O Si O Si O O O O O Si Si Si O O O O O Hf O O O O O Hf O Hf O Hf O O O O Hf O O O O O Hf O Hf Hf O Hf O O Hf Hf O O O O Hf O O Hf O O Hf Hf O Hf Hf O Hf Hf O O O Hf O O O O Hf O Hf O O Hf Hf O O O O O O O O Po O O Th O O Po O Th O O O Th O O Po O O Th O Po O", "tags": "100010010110110111110011000011111010011100101100100110011100101100100111222212212121221211222221122221211212112212211212111111212112211222111111111111111111111111111111", "positions_angstrom": [[1.644, 3.49, 11.274], [0.858, 0.258, 6.797], [0.683, 7.931, 6.449], [0.767, 7.976, 8.079], [6.877, 5.445, 14.48], [5.648, 7.048, 6.704], [1.409, 3.101, 6.862], [8.32, 3.106, 18.472], [6.904, 7.275, 5.652], [3.861, 0.837, 11.398], [2.98, 0.492, 12.703], [8.52, 2.298, 8.325], [5.144, 1.714, 11.935], [4.406, 6.33, 13.848], [2.857, 6.079, 8.169], [4.36, 9.944, 10.686], [0.957, 6.414, 11.823], [6.72, 1.262, 11.954], [0.536, 7.904, 12.297], [2.17, 8.793, 10.064], [10.346, 3.455, 6.604], [1.143, 9.414, 5.915], [3.356, 2.19, 17.183], [9.932, 9.043, 11.798], [4.306, 6.373, 6.048], [8.108, 4.556, 7.103], [7.948, 8.412, 7.736], [8.141, 2.042, 5.852], [9.888, 10.296, 12.78], [7.908, 2.78, 9.713], [8.131, 5.192, 12.298], [2.186, 6.252, 10.808], [4.727, 7.802, 13.173], [8.178, 8.204, 6.116], [6.985, 8.822, 11.366], [1.36, 10.481, 8.32], [1.685, 6.778, 5.921], [3.155, 1.702, 10.228], [6.654, 9.116, 9.79], [4.306, 7.204, 9.985], [8.206, 0.493, 6.405], [6.148, 6.028, 7.852], [8.44, 5.164, 13.92], [6.993, 0.261, 7.5], [10.28, 5.834, 10.937], [3.584, 8.509, 10.709], [1.627, 2.932, 8.449], [8.802, 3.104, 6.928], [10.222, 9.438, 10.221], [5.395, 8.51, 7.433], [6.852, 3.969, 9.354], [9.052, 3.559, 10.556], [3.423, 8.133, 12.284], [9.749, 0.4, 6.919], [2.838, 5.842, 6.575], [2.454, 3.122, 9.9], [8.87, 5.153, 10.85], [8.479, 8.286, 11.645], [6.639, 9.308, 8.168], [1.596, 1.596, 6.229], [1.642, 3.785, 12.901], [2.412, 4.269, 6.289], [6.007, 7.749, 12.159], [7.275, 1.528, 10.454], [9.667, 7.594, 5.926], [8.064, 9.692, 5.41], [3.289, 5.94, 9.691], [0.899, 9.18, 9.17], [7.376, 5.182, 8.42], [8.235, 5.957, 9.563], [6.787, 10.18, 12.21], [3.601, 4.332, 9.831], [4.548, 6.622, 22.778], [4.218, 8.372, 24.589], [3.069, 10.122, 24.163], [7.026, 4.872, 24.543], [5.632, 3.02, 18.902], [9.471, 8.375, 24.586], [7.069, 10.126, 22.584], [1.871, 5.0, 16.073], [0.405, 1.372, 23.057], [4.618, 4.789, 17.221], [5.662, 4.872, 23.065], [8.664, 6.842, 18.979], [3.072, 3.122, 24.161], [1.774, 4.878, 24.539], [8.67, 5.26, 17.025], [7.075, 6.616, 22.582], [5.864, 1.363, 20.988], [1.575, 3.132, 20.441], [4.545, 3.122, 22.77], [4.544, 10.125, 22.779], [9.796, 6.626, 22.773], [1.773, 1.372, 24.529], [9.47, 4.878, 24.59], [1.91, 10.321, 20.414], [8.6, 8.635, 20.592], [8.325, 6.623, 24.166], [5.66, 1.374, 23.068], [9.468, 1.368, 24.585], [8.323, 3.123, 24.171], [0.955, 8.36, 20.778], [1.82, 3.126, 22.577], [4.696, 4.97, 19.285], [7.299, 6.754, 20.451], [7.075, 3.123, 22.585], [0.646, 1.346, 20.965], [9.796, 3.126, 22.781], [0.533, 4.909, 20.974], [4.414, 1.249, 18.643], [9.79, 10.122, 22.768], [7.029, 8.372, 24.535], [7.157, 2.989, 20.401], [1.82, 10.12, 22.576], [1.824, 6.622, 22.577], [6.967, 10.384, 16.867], [9.97, 8.375, 19.078], [4.214, 1.377, 24.589], [3.392, 3.78, 16.064], [3.072, 6.621, 24.164], [0.507, 3.464, 18.787], [7.255, 10.212, 20.476], [1.847, 6.422, 20.427], [6.068, 6.393, 18.889], [6.683, 8.349, 17.119], [8.169, 9.646, 15.337], [0.411, 4.876, 23.062], [6.001, 8.397, 20.836], [1.776, 8.374, 24.533], [0.652, 6.562, 18.833], [6.121, 0.025, 18.803], [8.323, 10.122, 24.165], [7.026, 1.377, 24.544], [9.546, 4.963, 18.825], [10.162, 1.388, 16.393], [4.216, 4.868, 24.584], [0.409, 8.376, 23.058], [5.658, 8.374, 23.065], [2.953, 1.697, 19.977], [2.962, 4.548, 20.203], [4.848, 10.452, 16.759], [0.658, 2.779, 13.633], [3.075, 7.626, 16.884], [7.362, 1.682, 16.105], [8.716, 3.757, 14.669], [5.834, 4.825, 20.958], [5.238, 4.507, 13.292], [1.272, 5.419, 13.081], [9.459, 6.357, 14.351], [1.431, 7.072, 15.702], [7.509, 2.063, 13.059], [0.716, 10.056, 18.836], [3.485, 10.454, 14.741], [1.996, 9.181, 14.881], [4.696, 8.271, 18.256], [3.603, 6.831, 19.626], [8.567, 10.106, 18.297], [4.868, 8.952, 14.317], [9.366, 1.461, 14.292], [10.035, 7.999, 16.856], [8.289, 4.794, 20.403], [8.269, 7.624, 15.876], [5.196, 3.462, 14.999], [3.139, 3.73, 13.654], [7.083, 3.822, 16.567], [8.383, 1.384, 20.458], [9.852, 1.376, 18.39], [3.548, 9.907, 19.338]]}, "structure_after_r2SCAN": {"cell_angstrom": [10.5, 10.5, 30.0], "elements": "O Si Si O O Si Si O O Si O O O O O O Si Si O O O O O Si O O O O O Si O O Si Si Si O O O O O Si O Si O O Si O Si O O O O O O Si Si Si O Si O Si O O O O O Si Si Si O O O O O Hf O O O O O Hf O Hf O Hf O O O O Hf O O O O O Hf O Hf Hf O Hf O O Hf Hf O O O O Hf O O Hf O O Hf Hf O Hf Hf O Hf Hf O O O Hf O O O O Hf O Hf O O Hf Hf O O O O O O O O Po O O Th O O Po O Th O O O Th O O Po O O Th O Po O", "tags": "100010010110110111110011000011111010011100101100100110011100101100100111222212212121221211222221122221211212112212211212111111212112211222111111111111111111111111111111", "positions_angstrom": [[1.699, 3.437, 11.168], [0.858, 0.258, 6.797], [0.683, 7.931, 6.449], [0.767, 7.976, 8.079], [6.95, 5.552, 14.219], [5.648, 7.048, 6.704], [1.409, 3.101, 6.862], [8.051, 3.85, 18.361], [6.904, 7.275, 5.652], [3.874, 0.81, 11.24], [2.949, 0.452, 12.502], [8.52, 2.298, 8.325], [5.115, 1.724, 11.804], [4.465, 6.275, 13.682], [2.857, 6.079, 8.169], [4.391, 9.931, 10.524], [0.994, 6.397, 11.677], [6.685, 1.318, 11.954], [0.536, 7.862, 12.181], [2.18, 8.719, 10.013], [10.346, 3.455, 6.604], [1.143, 9.414, 5.915], [3.309, 2.632, 17.171], [9.967, 9.065, 11.784], [4.306, 6.373, 6.048], [8.108, 4.556, 7.103], [7.948, 8.412, 7.736], [8.141, 2.042, 5.852], [9.932, 10.324, 12.76], [7.962, 2.828, 9.718], [8.492, 5.397, 12.213], [2.401, 6.171, 10.921], [4.728, 7.775, 13.079], [8.178, 8.204, 6.116], [7.012, 8.876, 11.362], [1.36, 10.481, 8.32], [1.685, 6.778, 5.921], [3.223, 1.676, 10.05], [6.7, 9.156, 9.785], [4.38, 7.196, 9.899], [8.206, 0.493, 6.405], [6.148, 6.028, 7.852], [8.603, 5.371, 13.846], [6.993, 0.261, 7.5], [10.491, 5.927, 10.507], [3.629, 8.495, 10.601], [1.627, 2.932, 8.449], [8.802, 3.104, 6.928], [10.237, 9.482, 10.214], [5.395, 8.51, 7.433], [6.852, 3.969, 9.354], [9.134, 3.652, 10.477], [3.462, 8.162, 12.174], [9.749, 0.4, 6.919], [2.838, 5.842, 6.575], [2.529, 3.106, 9.819], [9.056, 5.267, 10.709], [8.498, 8.343, 11.662], [6.639, 9.308, 8.168], [1.596, 1.596, 6.229], [1.658, 3.779, 12.772], [2.412, 4.269, 6.289], [6.047, 7.776, 12.115], [7.4, 1.587, 10.524], [9.667, 7.594, 5.926], [8.064, 9.692, 5.41], [3.372, 5.913, 9.666], [0.899, 9.18, 9.17], [7.376, 5.182, 8.42], [8.229, 6.009, 9.511], [6.774, 10.235, 12.206], [3.688, 4.302, 9.749], [4.155, 7.174, 22.451], [3.825, 8.923, 24.262], [2.676, 10.673, 23.836], [6.634, 5.424, 24.215], [5.438, 3.619, 18.657], [9.078, 8.926, 24.259], [6.676, 10.677, 22.256], [1.792, 5.224, 15.88], [0.013, 1.924, 22.729], [4.529, 5.223, 16.864], [5.269, 5.423, 22.737], [8.538, 7.326, 18.885], [2.679, 3.673, 23.833], [1.382, 5.429, 24.212], [8.419, 5.901, 16.819], [6.682, 7.168, 22.254], [5.435, 1.9, 20.609], [1.24, 3.656, 20.125], [4.152, 3.674, 22.442], [4.151, 10.676, 22.451], [9.404, 7.177, 22.446], [1.38, 1.924, 24.202], [9.077, 5.429, 24.262], [1.572, 10.88, 20.134], [8.272, 9.179, 20.36], [7.932, 7.174, 23.839], [5.267, 1.926, 22.74], [9.075, 1.919, 24.257], [7.931, 3.675, 23.844], [0.611, 8.895, 20.402], [1.427, 3.678, 22.249], [4.418, 5.517, 18.937], [7.018, 7.312, 20.191], [6.683, 3.674, 22.257], [0.257, 1.893, 20.634], [9.403, 3.678, 22.453], [0.183, 5.46, 20.583], [4.23, 1.848, 18.781], [9.397, 10.674, 22.441], [6.636, 8.923, 24.207], [6.89, 3.605, 20.15], [1.427, 10.671, 22.248], [1.431, 7.173, 22.249], [6.726, 10.777, 16.548], [9.614, 8.989, 18.781], [3.822, 1.928, 24.261], [3.317, 4.047, 15.839], [2.679, 7.173, 23.837], [0.177, 3.845, 18.455], [6.978, 10.751, 20.157], [1.569, 6.97, 20.05], [5.837, 6.899, 18.611], [6.641, 8.752, 16.98], [7.951, 10.127, 15.06], [0.018, 5.428, 22.734], [5.666, 8.955, 20.496], [1.384, 8.926, 24.206], [0.515, 7.059, 18.357], [5.804, 0.508, 18.477], [7.93, 10.673, 23.838], [6.633, 1.928, 24.216], [9.286, 5.453, 18.705], [10.359, 1.534, 16.142], [3.824, 5.419, 24.256], [0.017, 8.927, 22.731], [5.265, 8.925, 22.737], [2.666, 2.222, 19.988], [2.579, 5.068, 19.641], [4.748, 10.674, 16.218], [0.767, 2.702, 13.524], [2.924, 8.073, 16.772], [7.6, 2.11, 16.366], [8.868, 3.971, 14.594], [5.444, 5.339, 20.658], [5.321, 4.513, 13.143], [1.024, 5.311, 12.893], [9.454, 6.647, 14.392], [1.103, 7.291, 15.89], [7.329, 2.204, 13.106], [0.372, 10.722, 18.545], [3.249, 10.331, 14.526], [1.752, 9.059, 14.564], [4.486, 8.833, 18.065], [3.386, 7.372, 19.46], [8.282, 10.532, 18.137], [4.759, 8.901, 14.242], [9.373, 1.616, 14.153], [9.659, 8.56, 16.646], [7.989, 5.386, 20.31], [8.016, 8.033, 15.588], [5.213, 3.574, 14.878], [3.158, 3.856, 13.497], [6.926, 4.306, 16.432], [8.01, 1.944, 20.21], [9.526, 1.847, 17.93], [3.226, 10.481, 19.072]]}, "run_times": ["melt and quench of 2 cells with the learned potential PET-MAD, 64 runs (168 atoms): 4,283 to 6,099 s each on 4 vCPUs (AMD EPYC).", "r²SCAN relaxation, 128 runs (168 atoms): 510 to 3,477 s each on 16 vCPUs (AMD EPYC, Intel Xeon).", "HSE06 single point, 4 runs (168 atoms): 760 to 1,526 s each on 16 vCPUs (AMD EPYC, Intel Xeon)."]}